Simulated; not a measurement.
{"formula": "AgMnIn4S8", "space_group": "R3m", "property": "magnetic moments under pressure", "method": {"name": "r²SCAN, from cells of slightly less and more volume with the shape and atoms relaxed, at 0 K", "program": "dft", "known_error": "In our tests of r²SCAN on three strongly magnetic metals, the net moment's fall with pressure was within 12% of the measured one in two of them, but three times too small in YFe₂, and in 29 crystals whose d ln m/d ln V was 1 or more, another meta-GGA found no magnetic order in half, and typically differed by a factor of two in the rest."}, "notes": ["The remaining notes are on the crystal's structure and ground state.", "Without a U, r²SCAN can turn an insulating sulfide or selenide with moments into a metal, as r²SCAN did GaV₄S₈ in our tests, though most such metals had no gap in HSE06 either.", "r²SCAN can give a metal moments that are too large, or that the real one lacks, and can choose the wrong order."], "caution": "The crystal's structure or ground state is in some doubt; see the notes after the results.", "structure": {"cell": {"a": 7.628, "c": 18.514}, "sites": [["Ag", "3a", 0, 0, 0], ["Mn", "3a", 0, 0, 0.3742], ["In", "3a", 0, 0, 0.7569], ["In", "9b", 0.16, 0.84, 0.2146], ["S", "3a", 0, 0, 0.1364], ["S", "3a", 0, 0, 0.6211], ["S", "9b", 0.1517, 0.8483, 0.4628], ["S", "9b", 0.1815, 0.8185, 0.9656]], "relaxed_in": "r²SCAN", "starting_structure": "a calculated one from the Alexandria database"}, "values": {"log_moment_slope_with_log_volume": 0.46, "hydrostatic_bulk_modulus_GPa": 72.9}, "ground_state": {"method": "r²SCAN", "program": "dft", "energy_above_hull_meV_per_atom": 23, "magnetic_order": "ferromagnetic"}, "notes_on_the_results": {"notes": ["With 2% less and more volume (steps of 0.02 in ln V), and the shape and atoms relaxed, in the same magnetic order, the pressure changes by +1.53 and −1.39 GPa, which is a bulk modulus of 72.9 GPa. Each 1% of volume changes a by 0.31% and c by 0.38%.", "The integral of the spin density's size, which is 0.34 μB per atom, changes by −0.92% when squeezed and by +0.92% when stretched, so d ln m/d ln V is 0.46. The net moment doesn't change.", "The remaining notes are on the crystal's structure and ground state.", "The Mn ions lie on a symmetry axis and, by a rough count from the net moment, may have their d level partly filled. Uniform strains that split it led to no clearly lower state, but no run started from a Jahn–Teller distortion that alternates from ion to ion. So r²SCAN could have missed a gap that needs such a distortion, or an order of the orbitals or charges."]}, "run_times": {"this_property": ["r²SCAN relaxation in a fixed cell, 5 runs (14 atoms, 7×7×7 k-mesh, spin-polarised): from 46 s (4 steps) to 73 s (5 steps) on 16 vCPUs (AMD EPYC), summing to 5.1 min."]}}